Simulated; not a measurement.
{"formula": "Fe2As", "space_group": "P4/nmm", "property": "relaxed structure and ground state", "method": {"name": "rev-vdW-DF2", "program": "VASP 6.6.1", "in_general": "The crystal is relaxed with density functional theory in VASP, a plane-wave PAW code, using rev-vdW-DF2, a nonlocal van der Waals functional, with spin. DFT starts from a learned potential's guess (PET-MAD or PET-OMat) where that lies near the starting structure, and from the starting structure too where the guess goes far. A few collinear magnetic orders are tried wherever a moment survives, and the relaxation keeps the starting symmetry unless such an order lowers it. All this is at 0 K, for perfectly ordered crystals, without zero-point energy, spin–orbit coupling or a Hubbard U. VASP gives the energies, forces and stresses, and our own optimiser moves the atoms and the cell, with the stress corrected for the finite cutoff.", "caveats": ["This functional's exchange is a GGA's, which makes a magnetic insulator's gap far too narrow, or closes it. In our test rev-vdW-DF2 gave NiCl₂ 1.0 eV, where HSE06 gave 4.2."]}, "notes": ["This functional's exchange is a GGA's, which makes a magnetic insulator's gap far too narrow, or closes it. In our test rev-vdW-DF2 gave NiCl₂ 1.0 eV, where HSE06 gave 4.2."], "structure": {"origin_choice": 2, "cell": {"a": 3.597, "c": 5.816}, "sites": [["Fe", "2a", 0.75, 0.25, 0], ["Fe", "2c", 0.25, 0.25, 0.3268], ["As", "2c", 0.25, 0.25, 0.733]], "relaxed_in": "rev-vdW-DF2", "starting_structure": "a measured one from the Crystallography Open Database", "before_relaxation": {"space_group": "P4/nmm", "origin_choice": 2, "cell": {"a": 3.627, "c": 5.973}, "sites": [["Fe", "2a", 0.75, 0.25, 0], ["Fe", "2c", 0.25, 0.25, 0.33], ["As", "2c", 0.25, 0.25, 0.735]]}}, "values": {"volume_Å3_per_atom": 12.54, "density_g_per_cm3": 8.24, "formation_energy_eV_per_atom": -0.075, "band_gap_eV": 0.0, "magnetic_order": "antiferromagnetic", "net_spin_moment_μB_per_formula_unit": 0.0, "largest_atomic_spin_moment_μB": 2.13}, "measured": ["Measured at an unlisted temperature: a = 3.627 Å and c = 5.973 Å (Arkiv foer Kemi, Mineralogi och Geologi, B 12, 1, 1935; COD 1011298). Cells that old were often given in kX units, and so may be 0.2% too short. The relaxed volume is 4.2% smaller. In the measured cell, the relaxed fractional coordinates put every atom within 0.02 Å of its measured place."], "notes_on_the_results": {"notes": ["Relaxed Fe₂As: space group P4/nmm, 6 atoms in the primitive cell, 12.54 Å³ per atom, 8.24 g/cm³", "Neighbours: Fe1 has 4 As at 2.38 Å and 8 Fe (4 at 2.54 and 4 at 2.62 Å) [FeAs₄ tetrahedron, angles 98 to 115°]. Fe2 has 5 As (1 at 2.36 and 4 at 2.57 Å) and 4 Fe at 2.62 Å. As has 9 Fe (1 at 2.36, 4 at 2.38 and 4 at 2.57 Å).", "DFT ends in this structure both from the starting structure and from a learned potential's guess.", "Formation energy: −0.075 eV per atom, from ferromagnetic bcc Fe (space group Im-3m) and grey As (space group R-3m).", "Magnetism: antiferromagnetic, with no net moment. Spins are parallel out to 2.62 Å, and opposed in all of the Fe2–Fe2 pairs at 3.24 Å and in none of the Fe1–Fe1 pairs at 3.60 Å. The spins form (001) layers 2.0 Å apart, three up and three down. The moments within atomic spheres, whose radii are about 0.4 of each atom's shortest bond and so grow with it, are Fe1 ±1.17, Fe2 ±2.13 μB.", "This is the lowest state found from 20 collinear starts. On the structure relaxed from parallel spins, rougher runs with fewer k-points give the states these energies in meV per Fe, by the share of pairs that are opposed: this order (none of Fe1–Fe1 at 2.57 Å, none of Fe1–Fe2 at 2.58 Å and all of Fe2–Fe2 at 3.32 Å), −2.9; parallel, 0; 1/4 of Fe1–Fe1 at 2.57 Å, 1/4 of Fe1–Fe2 at 2.58 Å and half of Fe2–Fe2 at 3.32 Å, +44; all of Fe1–Fe1 at 2.57 Å, half of Fe1–Fe2 at 2.58 Å and none of Fe2–Fe2 at 3.32 Å (0.3 to 2.2 μB on Fe), +122. With each relaxed and with the full k-points, this state lies 7.5 meV per Fe below parallel spins. The list leaves out further states, from +48 up.", "Band gap (rev-vdW-DF2): none, so it is a metal. The density of states at the Fermi level, averaged over about 0.1 eV, is 0.98 per eV per atom."]}, "run_times": {"this_calculation": ["VASP, rev-vdW-DF2 single point, 28 runs: from 47 s (6 atoms, 294 k-points, light settings) to 85 min (12 atoms, 144 k-points, spin-polarised, light settings) on 16 vCPUs, summing to 3.5 h.", "VASP, rev-vdW-DF2 single point (24 atoms, 90 k-points, spin-polarised, light settings): 11 min on 32 vCPUs (AMD EPYC).", "The learned potential PET-OMat, finite-difference Hessian to precondition DFT's relaxation, 6 runs: from 11 s (12 atoms) to 16 s (6 atoms) on 4 vCPUs, summing to 80 s.", "VASP, rev-vdW-DF2 relaxation, 6 runs (spin-polarised): from 5.6 min (6 atoms, 100 k-points, 6 steps) to 60 min (12 atoms, 128 k-points, 10 steps) on 16 vCPUs, summing to 2.5 h.", "VASP, rev-vdW-DF2 single point with band energies (12 atoms, 324 k-points, bands at 102 k-points, spin-polarised): 28 min on 16 vCPUs (Intel Xeon).", "Together these used 110 vCPU-hours."]}}